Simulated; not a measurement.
{"formula": "Sc6Sb5Se", "space_group": "C2/m", "property": "surface energy and work function", "of": {"face": "(1 0 -1)", "termination": "Sc6Sb5Se, with Sc6Sb5Se at 2.91 Å beneath it as cut"}, "method": {"name": "r²SCAN on a slab", "program": "dft", "known_error": "In our r²SCAN tests, work functions were 0.2 eV too low on average and up to 0.7 (37 faces of 16 crystals), and five elements' mean surface energies within 21% of measurement; compounds' are untested."}, "notes": ["The surface stress is rough: in our test on one face of a metal, it went from 0.8 to 1.9 N/m with the mesh and the thickness.", "The cut breaks 9.9 Sc–Sb (2.91 to 2.95 Å) and 2.0 Sc–Se (2.88 Å) bonds per nm², for the two new faces together.", "The slab is bare and stoichiometric. A learned potential (PET-OMat) chose its cut and starting positions, from which r²SCAN relaxed it. A reconstruction may have been missed, and no other thickness was tried.", "The values leave out spin–orbit coupling."], "structure": {"cell": {"a": 7.132, "b": 12.329, "c": 7.123, "beta": 109.55}, "sites": [["Sc", "4i", 0.2562, 0, 0.7501], ["Sc", "8j", 0.2451, 0.3364, 0.7453], ["Sb", "2a", 0, 0, 0], ["Sb", "4g", 0, 0.3306, 0], ["Sb", "4h", 0, 0.166, 0.5], ["Se", "2d", 0, 0.5, 0.5]], "relaxed_in": "r²SCAN", "starting_structure": "a calculated one from the Alexandria database", "slab": {"atoms": 48, "thickness_A": 11.6, "surface_cell": {"a": 8.22, "b": 12.33, "gamma": 90.0}}}, "values": {"surface_energy_J_per_m2": 0.54, "work_function_eV": 3.96, "tensile_surface_stress_averaged_over_directions_N_per_m": 1.5, "outer_atoms_move_out_from_slab_middle_A": {"Sc": -0.18, "Sb": 0.18, "Se": -0.06}}, "ground_state": {"method": "r²SCAN", "program": "dft", "energy_above_hull_meV_per_atom": 3, "magnetic_order": "none"}, "run_times": {"this_property": ["The learned potential PET-OMat, first guess at the structure, which DFT may not use (12 atoms): 8 s on 4 vCPUs (AMD EPYC).", "The learned potential PET-OMat, screening and relaxations of candidate slabs, 3 runs (at most 112 atoms): from 34 s (1 face) to 3.2 min (17 faces) on 16 vCPUs (AMD EPYC), summing to 4.5 min.", "r²SCAN relaxation in a fixed cell (48 atoms, 15 k-points, cell with vacuum, 4 steps): 5 s on one H100 GPU.", "r²SCAN relaxation in a fixed cell, 2 runs (cell with vacuum): 55 s (48 atoms, 16 k-points, 5 steps) and 82 s (24 atoms, 36 k-points, 6 steps) on 16 vCPUs.", "r²SCAN single point, 3 runs: from 1.7 min (12 atoms, 805 k-points) to 4.5 min (12 atoms, 690 k-points) on 4 vCPUs, summing to 8.3 min.", "r²SCAN single point, 3 runs: from 37 s (12 atoms, 704 k-points) to 2.2 min (48 atoms, 30 k-points, cell with vacuum) on 16 vCPUs, summing to 3.5 min.", "Together these used 3.3 vCPU-hours and 5 s of an H100.", "These runs were for 3 cuts of its faces together."]}}